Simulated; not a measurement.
{"series": "H beside an impurity on one Ga site of amorphous InGaZnO₄ (at Ga19) in a stack of amorphous SiO₂ on amorphous InGaZnO₄ (model 2), by the impurity", "what_changes": "the impurity", "about": "These values are gathered from the members' own records, and the series may have further members that aren't given here. A pair of members is compared in the methods that have both. The methods disagree on it if two put it in opposite orders, each by more than any stated margin, and it's otherwise too close to tell if one is within that margin. Signs are counted likewise. A percentage is null where the mean size is within the margin. Agreement between methods doesn't show that they're right.", "quantities": [{"quantity": "the binding energy against the free atoms or radicals, in eV, with the Fermi level at mid-gap in amorphous InGaZnO₄", "methods_and_checks": ["Plane-wave PAW DFT, with waves that fade out about a cutoff of 510 eV and end at 561, the one k-point (¼, ¼, ¼) and 0.01 eV of Gaussian smearing. The meta-GGA r²SCAN and the screened hybrid HSE06 each relaxed all the atoms, at a fixed lattice. The learned potential PET-MAD proposed the forms. Each defect is in its lowest held charge, and a group such as OH is whole unless a note says otherwise. A layer's band edges are calculated apart, in the same functional on a k-mesh, and lined up by the potential at its inner atoms. They are the bulk material's, and lack a thin layer's confinement, though a monolayer's are those of the lone sheet. A crystal's have r²SCAN's shift from spin–orbit coupling, which nothing else has, and a glass's lie in the tails of its bands. Against 10 measured activation energies of H₂'s reaction with dangling bonds and of the H's loss, with zero-point terms, HSE06 was 0.35 eV off on average (16% of their size). That missed our marks, but beat predicting no change between like cases. The others' mean misses were: HISS 0.36 eV (17%), r²SCAN 0.39 eV (18%). At the Si and Ge of a channel, its barriers counted from H₂ in the gas were on average 0.33 eV too low (21%), and its energies to free an H atom 0.48 eV too high (18%). Some of the measured barriers count from H₂ dissolved in the oxide, which could move that first error by 0.1 eV (6%) either way. Those are all in Si, SiGe, SiC or SiO₂, and no other material's, passivant's or step's energy was checked. r²SCAN's anharmonic X–H stretches were on average 2.6% from 12 measured ones, some of them on free surfaces. That failed our check, as it did no better between like cases than predicting no change. Against 10 measured levels of dangling bonds at Si and SiC under SiO₂, HSE06 was 0.58 eV off on average (28% of the gap). That failed our check, as it did no better between like cases than predicting no change. On Si its +1/0 levels were on average 0.31 eV too low (28%), and its 0/−1 levels 0.13 eV too high (12%). On SiC those of a C adatom over a second-layer C, which may not be the measured centre, were 2.01 eV too high (62%). Against 46 measured levels of main-group defects in bulk crystals, placed in the middle of such stacks' channels, HSE06 gave a value for 43, and was 0.13 eV off on average (7% of the gap). That missed our marks, but beat predicting no change between like cases. Against 24 measured levels of transition metals placed likewise, HSE06 was 0.18 eV off on average (13% of the gap). That passed our check. Against 9 measured levels in insulators, which are less surely assigned, HSE06 gave a value for 7, and was 0.54 eV off on average (8% of the insulator's calculated gap), mostly too low. That missed our marks, but beat predicting no change between like cases. Against 36 measured valence offsets at insulators, HSE06 was 0.73 eV off on average (36% of their size), mostly too low. That missed our marks, but beat predicting no change between like cases. HSE06's isotropic hyperfine couplings were a median of 22% from 9 measured ones. That missed our marks, but beat predicting no change between like cases. For amorphous SiO₂ on amorphous InGaZnO₄ (model 2), the HSE06 barrier for holes from amorphous InGaZnO₄ into amorphous SiO₂, as a mean over its interfaces, is 0.48 eV (30%) under one laboratory's measurement."], "members": [{"member": "Al", "note": "At mid-gap HSE06 has the charge 0 when bare, and +1 with the passivant.", "HSE06": 4.08, "HISS": 4.15, "r²SCAN": 3.8}, {"member": "Cu", "note": "At mid-gap HSE06 has the charge +1 when bare, and 0 with the passivant. In HSE06's charge +1 and 0 the passivant isn't bonded to Cu246, as it is in the rest. A level between the two sorts moves the passivant, which may have a barrier. Bare: In HSE06 these atoms have left their sites in the clean stack, by up to 1.6 Å: in charge +2 and +1, O107. The energies and levels of such a charge include that rearrangement. Bare: In charge +1 the atoms ended in different forms in HSE06 and r²SCAN, so part of their difference is one of structure. Bare: In HSE06's charge +2 and +1 the stack's own anions have bonded to each other (O89–O107), which takes two holes. A level that makes such a bond may be the stack's own, and the search reaches it beside only some defects. With the passivant: In HSE06 these atoms have left their sites in the clean stack, by up to 1.9 Å: in charge −1, Zn44, O105 and O107. The energies and levels of such a charge include that rearrangement. With the passivant: In charge −1 the atoms ended in different forms in HSE06 and r²SCAN, so part of their difference is one of structure.", "HSE06": 4.53, "HISS": 4.46, "r²SCAN": 4.28}, {"member": "Fe", "note": "At mid-gap HSE06 has the charge 0 when bare, and +1 with the passivant. Bare: In HSE06's charge +2 and +1 the stack has rebonded well beyond the defect, and an atom over 5 Å away has moved by over 1 Å. Its energy and levels include that rearrangement. Bare: In HSE06 the far atoms' potential fits the model of charge +2 and +1 poorly, so its correction is less sure. With the passivant: In charge +2 the atoms ended in different forms in HSE06 and r²SCAN, so part of their difference is one of structure. With the passivant: In HSE06 the far atoms' potential fits the model of charge +2 poorly, so its correction is less sure.", "HSE06": 4.19, "HISS": 4.28, "r²SCAN": 3.87}, {"member": "Ge", "note": "At mid-gap HSE06 has the charge +1 when bare, and +2 with the passivant.", "HSE06": 3.88, "HISS": 4.01, "r²SCAN": 3.43}, {"member": "Mg", "note": "At mid-gap HSE06 has the charge +1 when bare, and 0 with the passivant. Bare: In HSE06's charge +1 the stack's own anions have bonded to each other (O96–O107), which takes two holes. A level that makes such a bond may be the stack's own, and the search reaches it beside only some defects. With the passivant: In HSE06's charge +2 the stack's own anions have bonded to each other (O96–O107), which takes two holes. A level that makes such a bond may be the stack's own, and the search reaches it beside only some defects.", "HSE06": 4.41, "HISS": 4.49, "r²SCAN": 4.29}, {"member": "Si", "note": "At mid-gap HSE06 has the charge +1 when bare, and +2 with the passivant.", "HSE06": 3.72, "HISS": 3.86, "r²SCAN": 3.34}, {"member": "Sn", "note": "At mid-gap HSE06 has the charge +1 when bare, and +2 with the passivant.", "HSE06": 4.07, "HISS": 4.18, "r²SCAN": 3.65}, {"member": "W", "note": "At mid-gap HSE06 has the charge +3 when bare, and +4 with the passivant. Bare: In HSE06's charge +3 the stack has rebonded well beyond the defect, and an atom over 5 Å away has moved by over 1 Å. Its energy and levels include that rearrangement. Bare: In HSE06 the far atoms' potential fits the model of charge +3 poorly, so its correction is less sure. With the passivant: In HSE06's charge +4 and +3 the stack has rebonded well beyond the defect, and an atom over 5 Å away has moved by over 1 Å. Its energy and levels include that rearrangement. With the passivant: In HSE06 the far atoms' potential fits the model of charge +4 and +3 poorly, so its correction is less sure.", "HSE06": 2.94, "HISS": 3.08, "r²SCAN": 2.64}], "agreement": {"margin": 0.05, "all methods": {"on_each_member's_sign": {"agree": 8, "disagree": 0}, "on_each_pair's_order": {"agree": 26, "disagree": 0, "too_close_to_tell": 2}}, "HISS against HSE06": {"on_each_member's_sign": {"agree": 8, "disagree": 0}, "on_each_pair's_order": {"agree": 26, "disagree": 0, "too_close_to_tell": 2}, "mean_difference": 0.0862, "mean_absolute_difference_as_percent_of_the_mean_size": 2.6, "mean_absolute_difference_in_changes_between_members_as_percent_of_their_mean_size": 12.8}, "r²SCAN against HSE06": {"on_each_member's_sign": {"agree": 8, "disagree": 0}, "on_each_pair's_order": {"agree": 26, "disagree": 0, "too_close_to_tell": 2}, "mean_difference": -0.315, "mean_absolute_difference_as_percent_of_the_mean_size": 7.9, "mean_absolute_difference_in_changes_between_members_as_percent_of_their_mean_size": 22.4}}}, {"quantity": "the energy that passivation takes up, in eV, with atoms exchanged with their elements and the Fermi level at mid-gap in amorphous InGaZnO₄"}, {"quantity": "the level +1/0 with the passivant, in eV over the valence edge of amorphous InGaZnO₄", "methods_and_checks": ["Plane-wave PAW DFT, with waves that fade out about a cutoff of 510 eV and end at 561, the one k-point (¼, ¼, ¼) and 0.01 eV of Gaussian smearing. The meta-GGA r²SCAN and the screened hybrid HSE06 each relaxed all the atoms, at a fixed lattice. The learned potential PET-MAD proposed the forms. Each defect is in its lowest held charge, and a group such as OH is whole unless a note says otherwise. A layer's band edges are calculated apart, in the same functional on a k-mesh, and lined up by the potential at its inner atoms. They are the bulk material's, and lack a thin layer's confinement, though a monolayer's are those of the lone sheet. A crystal's have r²SCAN's shift from spin–orbit coupling, which nothing else has, and a glass's lie in the tails of its bands. Against 10 measured activation energies of H₂'s reaction with dangling bonds and of the H's loss, with zero-point terms, HSE06 was 0.35 eV off on average (16% of their size). That missed our marks, but beat predicting no change between like cases. The others' mean misses were: HISS 0.36 eV (17%), r²SCAN 0.39 eV (18%). At the Si and Ge of a channel, its barriers counted from H₂ in the gas were on average 0.33 eV too low (21%), and its energies to free an H atom 0.48 eV too high (18%). Some of the measured barriers count from H₂ dissolved in the oxide, which could move that first error by 0.1 eV (6%) either way. Those are all in Si, SiGe, SiC or SiO₂, and no other material's, passivant's or step's energy was checked. r²SCAN's anharmonic X–H stretches were on average 2.6% from 12 measured ones, some of them on free surfaces. That failed our check, as it did no better between like cases than predicting no change. Against 10 measured levels of dangling bonds at Si and SiC under SiO₂, HSE06 was 0.58 eV off on average (28% of the gap). That failed our check, as it did no better between like cases than predicting no change. On Si its +1/0 levels were on average 0.31 eV too low (28%), and its 0/−1 levels 0.13 eV too high (12%). On SiC those of a C adatom over a second-layer C, which may not be the measured centre, were 2.01 eV too high (62%). Against 46 measured levels of main-group defects in bulk crystals, placed in the middle of such stacks' channels, HSE06 gave a value for 43, and was 0.13 eV off on average (7% of the gap). That missed our marks, but beat predicting no change between like cases. Against 24 measured levels of transition metals placed likewise, HSE06 was 0.18 eV off on average (13% of the gap). That passed our check. Against 9 measured levels in insulators, which are less surely assigned, HSE06 gave a value for 7, and was 0.54 eV off on average (8% of the insulator's calculated gap), mostly too low. That missed our marks, but beat predicting no change between like cases. Against 36 measured valence offsets at insulators, HSE06 was 0.73 eV off on average (36% of their size), mostly too low. That missed our marks, but beat predicting no change between like cases. HSE06's isotropic hyperfine couplings were a median of 22% from 9 measured ones. That missed our marks, but beat predicting no change between like cases. For amorphous SiO₂ on amorphous InGaZnO₄ (model 2), the HSE06 barrier for holes from amorphous InGaZnO₄ into amorphous SiO₂, as a mean over its interfaces, is 0.48 eV (30%) under one laboratory's measurement."], "members": [{"member": "Cu", "note": "In HSE06's charge +1 and 0 the passivant isn't bonded to Cu246, as it is in the rest. A level between the two sorts moves the passivant, which may have a barrier. Bare: In HSE06 these atoms have left their sites in the clean stack, by up to 1.6 Å: in charge +2 and +1, O107. The energies and levels of such a charge include that rearrangement. Bare: In charge +1 the atoms ended in different forms in HSE06 and r²SCAN, so part of their difference is one of structure. Bare: In HSE06's charge +2 and +1 the stack's own anions have bonded to each other (O89–O107), which takes two holes. A level that makes such a bond may be the stack's own, and the search reaches it beside only some defects. With the passivant: In HSE06 these atoms have left their sites in the clean stack, by up to 1.9 Å: in charge −1, Zn44, O105 and O107. The energies and levels of such a charge include that rearrangement. With the passivant: In charge −1 the atoms ended in different forms in HSE06 and r²SCAN, so part of their difference is one of structure.", "HSE06": 0.51, "HISS": 0.74, "TASK": -0.17, "r²SCAN": 0.15}, {"member": "Mg", "note": "In HSE06 these two charges are never the lowest together. Bare: In HSE06's charge +1 the stack's own anions have bonded to each other (O96–O107), which takes two holes. A level that makes such a bond may be the stack's own, and the search reaches it beside only some defects. With the passivant: In HSE06's charge +2 the stack's own anions have bonded to each other (O96–O107), which takes two holes. A level that makes such a bond may be the stack's own, and the search reaches it beside only some defects.", "HSE06": 0.46, "HISS": 0.94, "TASK": -0.19, "r²SCAN": -0.3}], "agreement": {"margin": 0.05, "HISS against HSE06": {"on_each_member's_sign": {"agree": 2, "disagree": 0}, "on_each_pair's_order": {"agree": 0, "disagree": 0, "too_close_to_tell": 1}, "mean_difference": 0.355, "mean_absolute_difference_as_percent_of_the_mean_size": 73.2, "mean_absolute_difference_in_changes_between_members_as_percent_of_their_mean_size": null}, "TASK against HSE06": {"on_each_member's_sign": {"agree": 0, "disagree": 2}, "on_each_pair's_order": {"agree": 0, "disagree": 0, "too_close_to_tell": 1}, "mean_difference": -0.665, "mean_absolute_difference_as_percent_of_the_mean_size": 137.1, "mean_absolute_difference_in_changes_between_members_as_percent_of_their_mean_size": null}, "r²SCAN against HSE06": {"on_each_member's_sign": {"agree": 1, "disagree": 1}, "on_each_pair's_order": {"agree": 0, "disagree": 0, "too_close_to_tell": 1}, "mean_difference": -0.56, "mean_absolute_difference_as_percent_of_the_mean_size": 115.5, "mean_absolute_difference_in_changes_between_members_as_percent_of_their_mean_size": null}}}, {"quantity": "the level +2/+1 with the passivant, in eV over the valence edge of amorphous InGaZnO₄", "methods_and_checks": ["Plane-wave PAW DFT, with waves that fade out about a cutoff of 510 eV and end at 561, the one k-point (¼, ¼, ¼) and 0.01 eV of Gaussian smearing. The meta-GGA r²SCAN and the screened hybrid HSE06 each relaxed all the atoms, at a fixed lattice. The learned potential PET-MAD proposed the forms. Each defect is in its lowest held charge, and a group such as OH is whole unless a note says otherwise. A layer's band edges are calculated apart, in the same functional on a k-mesh, and lined up by the potential at its inner atoms. They are the bulk material's, and lack a thin layer's confinement, though a monolayer's are those of the lone sheet. A crystal's have r²SCAN's shift from spin–orbit coupling, which nothing else has, and a glass's lie in the tails of its bands. Against 10 measured activation energies of H₂'s reaction with dangling bonds and of the H's loss, with zero-point terms, HSE06 was 0.35 eV off on average (16% of their size). That missed our marks, but beat predicting no change between like cases. The others' mean misses were: HISS 0.36 eV (17%), r²SCAN 0.39 eV (18%). At the Si and Ge of a channel, its barriers counted from H₂ in the gas were on average 0.33 eV too low (21%), and its energies to free an H atom 0.48 eV too high (18%). Some of the measured barriers count from H₂ dissolved in the oxide, which could move that first error by 0.1 eV (6%) either way. Those are all in Si, SiGe, SiC or SiO₂, and no other material's, passivant's or step's energy was checked. r²SCAN's anharmonic X–H stretches were on average 2.6% from 12 measured ones, some of them on free surfaces. That failed our check, as it did no better between like cases than predicting no change. Against 10 measured levels of dangling bonds at Si and SiC under SiO₂, HSE06 was 0.58 eV off on average (28% of the gap). That failed our check, as it did no better between like cases than predicting no change. On Si its +1/0 levels were on average 0.31 eV too low (28%), and its 0/−1 levels 0.13 eV too high (12%). On SiC those of a C adatom over a second-layer C, which may not be the measured centre, were 2.01 eV too high (62%). Against 46 measured levels of main-group defects in bulk crystals, placed in the middle of such stacks' channels, HSE06 gave a value for 43, and was 0.13 eV off on average (7% of the gap). That missed our marks, but beat predicting no change between like cases. Against 24 measured levels of transition metals placed likewise, HSE06 was 0.18 eV off on average (13% of the gap). That passed our check. Against 9 measured levels in insulators, which are less surely assigned, HSE06 gave a value for 7, and was 0.54 eV off on average (8% of the insulator's calculated gap), mostly too low. That missed our marks, but beat predicting no change between like cases. Against 36 measured valence offsets at insulators, HSE06 was 0.73 eV off on average (36% of their size), mostly too low. That missed our marks, but beat predicting no change between like cases. HSE06's isotropic hyperfine couplings were a median of 22% from 9 measured ones. That missed our marks, but beat predicting no change between like cases. For amorphous SiO₂ on amorphous InGaZnO₄ (model 2), the HSE06 barrier for holes from amorphous InGaZnO₄ into amorphous SiO₂, as a mean over its interfaces, is 0.48 eV (30%) under one laboratory's measurement."], "members": [{"member": "Fe", "note": "Bare: In HSE06's charge +2 and +1 the stack has rebonded well beyond the defect, and an atom over 5 Å away has moved by over 1 Å. Its energy and levels include that rearrangement. Bare: In HSE06 the far atoms' potential fits the model of charge +2 and +1 poorly, so its correction is less sure. With the passivant: In charge +2 the atoms ended in different forms in HSE06 and r²SCAN, so part of their difference is one of structure. With the passivant: In HSE06 the far atoms' potential fits the model of charge +2 poorly, so its correction is less sure.", "HSE06": 0.85, "HISS": 0.89, "TASK": 0.15, "r²SCAN": 0.71}, {"member": "Mg", "note": "In HSE06 these two charges are never the lowest together. Bare: In HSE06's charge +1 the stack's own anions have bonded to each other (O96–O107), which takes two holes. A level that makes such a bond may be the stack's own, and the search reaches it beside only some defects. With the passivant: In HSE06's charge +2 the stack's own anions have bonded to each other (O96–O107), which takes two holes. A level that makes such a bond may be the stack's own, and the search reaches it beside only some defects.", "HSE06": 1.57, "HISS": 2.07, "TASK": -0.02, "r²SCAN": 0.46}], "agreement": {"margin": 0.05, "HISS against HSE06": {"on_each_member's_sign": {"agree": 2, "disagree": 0}, "on_each_pair's_order": {"agree": 1, "disagree": 0}, "mean_difference": 0.27, "mean_absolute_difference_as_percent_of_the_mean_size": 22.3, "mean_absolute_difference_in_changes_between_members_as_percent_of_their_mean_size": 63.9}, "TASK against HSE06": {"on_each_member's_sign": {"agree": 1, "disagree": 0, "too_close_to_tell": 1}, "on_each_pair's_order": {"agree": 0, "disagree": 1}, "mean_difference": -1.15, "mean_absolute_difference_as_percent_of_the_mean_size": 94.6, "mean_absolute_difference_in_changes_between_members_as_percent_of_their_mean_size": 123.6}, "r²SCAN against HSE06": {"on_each_member's_sign": {"agree": 2, "disagree": 0}, "on_each_pair's_order": {"agree": 0, "disagree": 1}, "mean_difference": -0.625, "mean_absolute_difference_as_percent_of_the_mean_size": 51.7, "mean_absolute_difference_in_changes_between_members_as_percent_of_their_mean_size": 134.7}}}]}